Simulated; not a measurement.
{"step": "Ru(CH2CHCHCH2)(PhEt)* → Ru(cyclo[C(CHCH3)CHCHCHCHCH])(CH2CHCHCH2)* + H*", "covered_by": "PhEt*, 2 in the cell, or 1.3 a nm²", "abbreviations": {"PhEt": "ethylbenzene, C8H10"}, "face": "Ru(0001)", "about": "Part of a network of reactions for the thermal atomic layer deposition of Ru on itself. The slab was cut from the crystal at rev-vdW-DF2's lattice (a = 2.711, c = 4.276 Å), and is 6.4 Å thick, with its lowest 50% of atoms held. In rev-vdW-DF2's tests of this slab with Cl, CO and an adatom, a finer k-mesh than the energies' moved an energy of adsorption by up to 0.01 eV (0.5%), a wider cell (where the site was the same) by 0.01 eV (0.6%), and more held layers by 0.07 eV (3.3%), where the percentages are of those energies' mean size.", "method": "Plane-wave PAW DFT in our DFT code. rev-vdW-DF2 made the structures and vibrations, from starts that learned potentials proposed, and r²SCAN+rVV10, optB88-vdW and RPBE are single points on those structures. optB88-vdW is close kin to rev-vdW-DF2, so their agreement shows little. RPBE has no dispersion, so it binds large fragments too weakly, to the slab and to each other. A star marks what is adsorbed. Energies are electronic, with no zero-point energy unless they say so. PET-MAD ran with D3 dispersion. The slab is Ru100, with its lowest 50 atoms held, in a cell of 1.59 nm² by 25 Å, with a dipole correction. Its k-mesh is 2×2 shifted for structures and 3×3 shifted for energies, which are extrapolated from a Gaussian smearing of 0.2 eV. Each energy had a search for lower electronic states. rev-vdW-DF2's also tested for a magnet, and the other methods have spin only where it found one. In a bond or a structure the slab's atoms are marked (s) and the layer's (l), and z is from the slab's highest atom under the layer alone. Atoms count as bonded within 1.22 times the sum of their covalent radii plus 0.1 Å, and hollows of different stacking aren't told apart. Wavenumbers are with the slab held still, so by the reduced mass the stretch of a bond to one of its atoms is too low, by up to about half where that atom is much the lighter. The layer is held still too, so the stretch of a heavy atom's bond to one of its light atoms can be several times too low. The layer's copies are spectators, and whatever the equation names is added to them. Every structure has that same count, which stay whole on the slab but are arranged anew, and its energy is taken against the layer alone, as its own search arranged it, which needn't be the lowest way. What is added can squeeze the spectators into the rest of a small cell, which can cost more than on a wide face at this coverage. Only a metal atom that is added, bare or in a complex, may bond to spectators, and not if one of its ligands is their like. Any other bond to one counts as another species, and so as another step. Whether such a layer would form, or last at a process's temperature, isn't tested here. Each reactant and product is at its lowest found, in a cell of its own with the whole layer. But Ru(CH2CHCHCH2)(PhEt)* was sought by landing the free molecule, so a lower form may lie behind a barrier. A path may pass through such a form, and the values still count from the given one.", "the_layer_alone_in_rev-vdW-DF2": {"copies_by_their_bonds": {"C to 1 Ru (×5)": 2}}, "search": "The learned potential PET-MAD began 18 scans and 40 guesses with the bonds half made, tried tops in 64 further arrangements of the spectators, and refined the lowest. A further search put DFT's top on the clean face among the spectators. DFT tried only the lowest few paths, and a lower one may exist. Moves between sites, of the spectators too, are taken to be faster than the step.", "known_errors": ["Against 15 barriers of small molecules on Ru, Rh, Ir and NiAl, derived from measurements (three are those of functionals that match molecular beams, one of them RPBE), the mean absolute error was 0.41 eV (46% of the mean size) in rev-vdW-DF2, 0.50 (55%) in r²SCAN+rVV10, 0.35 (39%) in optB88-vdW and 0.16 (18%) in RPBE. On average rev-vdW-DF2 put the 7 from the gas 0.56 eV (77%) too low, the 5 splittings on the surface 0.29 eV (31%) too low and the 3 recombinations 0.28 eV (22%) too high. In rev-vdW-DF2, 29 differences between them of over 0.2 eV (0.87 on average) were 58% off, and 86% had the right sign. So rev-vdW-DF2 missed our pass mark (0.2 eV and 25%, with differences under 50% off and 85% right in sign). RPBE met it. Trends between faces are barely tested. No measured case had a halogen, a precursor or a large ligand, or was on Mo or a silicide.", "In all 26 whole reactions that were checked against tabulated enthalpies (of metal halides, carbonyls and RuO₄), all four methods put the way from the gaseous precursor to the film too far uphill, by a mean 1.6 to 1.9 eV a molecule (47% to 57% of the mean size). Their spread doesn't show this error, and how it's shared among the steps is unknown.", "That check is of clean faces. Among spectators only two values were checked, water's binding among O on Ru and CO's barrier to burning among O on Rh (with 0.44 of a layer, against the measured 0.5), and the mean absolute error was 0.18 eV (20% of the mean size) in rev-vdW-DF2, 0.33 (37%) in r²SCAN+rVV10, 0.18 (21%) in optB88-vdW and 0.27 (30%) in RPBE. These are too few for a pass.", "A lower arrangement may exist. A fragment that is no step's reactant has seldom had such a start.", "Of 161 random states and tops on covered faces, a search twice as long from another seed found one lower by over 0.1 eV for 29 (18%), by 1.12 eV at most, and only a higher one for 25. It found one for 1 of the 2 that had none.", "In 14 random cases with no spin in the narrower cells, VASP's r²SCAN+rVV10 gave the saddles' heights over their two ends within 0.008 eV of this program's on average (1.0% of their mean size), and 0.04 eV at worst."], "outcome": "The top is a saddle that was converged on DFT's forces, with a negative curvature along its mode. DFT relaxations from its two sides gave the structures before and after it. Those could stop at 0.05 eV/Å, so either may be a shelf and no true minimum.", "top_above_the_reactants_eV": {"covered": {"rev-vdW-DF2": 0.43, "r²SCAN+rVV10": 0.44, "optB88-vdW": 0.47, "RPBE": 0.71, "range": "0.28 eV, 55% of their mean size (0.04 eV without RPBE)"}, "clean": {"rev-vdW-DF2": 0.6, "r²SCAN+rVV10": 0.56, "optB88-vdW": 0.67, "RPBE": 0.89}}, "top_above_the_free_molecule_eV": {"covered": {"rev-vdW-DF2": -2.21, "r²SCAN+rVV10": -2.62, "optB88-vdW": -2.17, "RPBE": 1.42, "range": "4.04 eV, 192% of their mean size (0.45 eV without RPBE)", "signs": "differ, but only by RPBE's"}, "clean": {"rev-vdW-DF2": -2.93, "r²SCAN+rVV10": -3.45, "optB88-vdW": -2.74, "RPBE": 0.15}}, "rise_of_the_top_from_the_clean_face_eV": {"rev-vdW-DF2": 0.72, "r²SCAN+rVV10": 0.83, "optB88-vdW": 0.57, "RPBE": 1.27, "range": "0.70 eV, 83% of their mean size (0.26 eV without RPBE)", "signs": "agree"}, "entrance": "PET-MAD pressed the molecule through the layer onto the slab and lifted it off in several ways, and DFT relaxed only the highest point of the lowest one or two, with the height of its centre held and springs that keep its bonds from stretching far, which can raise it. A point whose layer then moved by over 0.8 Å is passed over, so the easiest way in may be lower. It lay 6.3 Å from the slab, and at -0.12 eV against the free molecule in rev-vdW-DF2. So no clear barrier over the gas was seen, but the potential may hide one further in. The layer moved by up to 0.7 Å in that relaxation, so a point further in may lie higher.", "rates": {"about": "By transition-state theory, at kT/h over the highest in free energy of the top and the two sides, with no tunnelling, diffusion or count of equivalent paths. Where two fragments meet, a constant is per site, and is to be multiplied by both coverages. The adsorbate's atoms vibrate harmonically on a rigid slab, with imaginary modes and those under 50 cm⁻¹ raised to that, which understates the entropy of what is loosely bound. They leave out the layer's own vibrations and the entropy of its arrangements. The products apart have no energy here, so no rise to them is counted.", "°C": [200, 300, 400], "forward": {"rev-vdW-DF2_zero_point_change_to_the_top_eV": -0.13, "rev-vdW-DF2_prefactor_over_the_top_at_300_°C_per_s": "2.1e+12", "log10_rate_constant_per_s": {"rev-vdW-DF2": [9.1, 9.7, 10.1], "r²SCAN+rVV10": [9.0, 9.6, 10.1], "optB88-vdW": [8.6, 9.3, 9.8], "RPBE": [6.1, 7.3, 8.1], "range": [3.0, 2.4, 2.0], "range_without_RPBE": [0.5, 0.4, 0.3]}}, "from_the_gas": {"about": "Of an ideal gas that is trapped at every collision, and then either leaves or takes this step, on 15 sites a nm². It assumes a free way to where the path begins, which may be a ready hole in the layer, so the real chance may be orders of magnitude lower.", "collisions_per_site_and_s_at_10_Pa": [5000.0, 4500.0, 4200.0], "log10_chance_per_collision_if_the_way_in_is_free": {"rev-vdW-DF2": [0.0, 0.0, 0.0], "r²SCAN+rVV10": [0.0, 0.0, 0.0], "optB88-vdW": [0.0, 0.0, 0.0], "RPBE": [-19.3, -16.9, -15.2], "range": [19.3, 16.9, 15.2], "range_without_RPBE": [0.0, 0.0, 0.0]}}}, "in_rev-vdW-DF2": {"apart": {"Ru(CH2CHCHCH2)(PhEt)*": "Ru to 3 Ru; C to 1 Ru (×6)", "H*": "H to 3 Ru"}, "along_the_path": {"before": {"eV_against_the_top_on_the_structures_mesh": -0.41, "parting_C16–H18_Å": 1.12, "bonded": "Ru to 3 Ru; C to 1 Ru (×6)"}, "top": {"eV_against_the_top_on_the_structures_mesh": 0.0, "parting_C16–H18_Å": 1.46, "bonded": "Ru to 3 Ru; C to 1 Ru (×7); H to 1 Ru"}, "after": {"eV_against_the_top_on_the_structures_mesh": -0.7, "parting_C16–H18_Å": 2.46, "bonded": "Ru to 3 Ru; C to 1 Ru (×7); H to 3 Ru"}}, "at_the_top": {"bonds_to_the_slab_Å": {"Ru1–Ru(s)": [2.52, 2.62, 2.81], "C16–Ru(s)": [2.36], "H18–Ru(s)": [1.68], "C19–Ru(s)": [2.46], "C20–Ru(s)": [2.17], "C22–Ru(s)": [2.33], "C24–Ru(s)": [2.19], "C26–Ru(s)": [2.25], "C28–Ru(s)": [2.14]}, "own_bonds_Å": {"Ru1–C2": 2.19, "Ru1–C5": 2.16, "C2–C5": 1.43, "Ru1–C7": 2.17, "C5–C7": 1.42, "Ru1–C9": 2.18, "C7–C9": 1.43, "C12–C16": 1.52, "C16–C19": 1.49, "C19–C20": 1.46, "C20–C22": 1.46, "C22–C24": 1.42, "C24–C26": 1.47, "Ru1–H27": 1.95, "C26–H27": 1.15, "C19–C28": 1.45, "C26–C28": 1.49}, "bader_charge_e": -0.68, "bader_charges_e": {"Ru1": 0.36, "C2": -0.14, "C5": -0.1, "C7": -0.1, "C9": -0.13, "C12": 0.03, "C16": -0.08, "C19": -0.07, "C20": -0.11, "C22": -0.11, "C24": -0.1, "C26": -0.14, "C28": -0.13}, "work_function_eV": {"the_layer_alone": 3.92, "with_it": 3.59}, "wavenumbers_cm-1": "875i 59 68 83 106 111 128 131 136 144 167 215 253 288 302 323 336 353 372 377 434 437 466 470 487 511 541 557 625 627 704 712 733 756 772 801 823 840 862 865 894 899 910 925 935 944 988 1011 1029 1033 1043 1106 1114 1137 1150 1154 1185 1226 1236 1290 1344 1347 1348 1350 1379 1410 1418 1419 1430 1438 1450 1864 2424 2923 2982 2984 3005 3011 3020 3042 3046 3047 3054 3058 3071 3072 3085", "to_the_nearest_spectators_Å": ["H21–H(l) 1.74", "H17–H(l) 1.82"], "structure_Å": "Ru1 0.00 0.00 2.11; C2 -1.08 -1.75 2.86; H3 -2.05 -2.03 2.42; H4 -0.39 -2.59 2.96; C5 -1.10 -0.70 3.84; H6 -2.02 -0.20 4.14; C7 0.16 -0.20 4.27; H8 0.20 0.69 4.89; C9 1.34 -0.74 3.66; H10 1.44 -1.83 3.54; H11 2.29 -0.23 3.85; C12 2.72 6.82 3.30; H13 2.17 7.66 2.86; H14 2.23 6.52 4.24; H15 3.73 7.20 3.53; C16 2.81 5.64 2.34; H17 3.56 4.93 2.71; H18 3.82 6.22 1.45; C19 1.57 4.88 2.05; C20 0.28 5.55 2.05; H21 0.21 6.46 2.65; C22 -0.92 4.71 2.06; H23 -1.83 5.19 2.42; C24 -0.87 3.29 2.08; H25 -1.72 2.73 2.48; C26 0.41 2.57 1.99; H27 0.49 1.76 2.80; C28 1.62 3.43 2.02; H29 2.53 2.96 2.42; Ru(s) -1.14 -0.96 -0.04; Ru(s) 1.56 -0.95 -0.03; Ru(s) 0.24 1.43 0.05; Ru(s) 2.96 6.06 0.02; Ru(s) 1.65 3.69 -0.10; Ru(s) 0.25 6.06 -0.06; Ru(s) -1.16 3.75 -0.04; H(l) 0.42 8.17 2.44; H(l) 4.61 3.48 2.37"}}, "notes": ["In RPBE the reactant lies above the free molecule at this structure, so barriers and rates from that state mean little there."], "doubts": ["Some of these results are doubtful; see the notes after them."], "notes_on_the_results": {"doubts": ["Ru(CH2CHCHCH2)(PhEt)* has a ring that lies on the surface, and holds its Ru by only one carbon, so it's well on the way to splitting.", "Ru(CH2CHCHCH2)(PhEt)* on the clean face is 0.16 eV higher in rev-vdW-DF2 in the lowest pose found with no bond past the usual limit."]}, "run_times": ["a search for a fragment's layers with the learned potential PET-MAD (208 atoms): 3,954 s on 16 vCPUs (AMD EPYC).", "anneals by molecular dynamics, and relaxations with a learned potential, and not DFT (136 atoms): 114 s on one shared H100.", "relaxations with a learned potential, and not DFT (136 atoms): 2 s on one shared H100.", "rev-vdW-DF2 relaxation of a slab in our DFT code, 4 runs (136 atoms): 252 to 344 s each on 16 vCPUs (AMD EPYC).", "rev-vdW-DF2 single point on a slab in our DFT code, with a search for lower electronic states, 3 runs (136 to 165 atoms): 80 to 973 s each on 16 vCPUs (AMD EPYC).", "a search for a fragment's poses with the learned potential PET-MAD (129 atoms): 1,349 s on 16 vCPUs (AMD EPYC).", "a search for a step's saddles with the learned potential PET-MAD, 3 runs (129 to 165 atoms): 1,351 to 1,746 s each on 16 vCPUs (AMD EPYC, Intel Xeon).", "a search for a fragment's poses among spectators with the learned potential PET-MAD (165 atoms): 1,856 s on 16 vCPUs (AMD EPYC).", "rev-vdW-DF2 search for a saddle and its ends in our DFT code, with the learned potential PET-MAD choosing the steps, 3 runs (165 atoms): 1,769 to 2,262 s each on 16 vCPUs (AMD EPYC, Intel Xeon).", "r²SCAN+rVV10 single point on a slab in our DFT code, with a search for lower electronic states, 2 runs (136 to 165 atoms): 437 to 462 s each on 16 vCPUs (AMD EPYC).", "optB88-vdW single point on a slab in our DFT code, with a search for lower electronic states, 2 runs (136 to 165 atoms): 120 to 133 s each on 16 vCPUs (AMD EPYC).", "RPBE single point on a slab in our DFT code, with a search for lower electronic states, 2 runs (136 to 165 atoms): 109 to 141 s each on 16 vCPUs (AMD EPYC, Intel Xeon).", "rev-vdW-DF2 force constants of an adsorbate by finite differences in our DFT code, 5 runs (165 atoms): 1,290 to 4,202 s each on 16 vCPUs (AMD EPYC, Intel Xeon)."]}